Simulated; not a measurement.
{"formula": "Ag3OsCl2F6", "space_group": "C2/m", "property": "relaxed structure and formation energy", "method": {"name": "r²SCAN", "program": "dft", "known_error": "On oxides and halides in our tests, it missed measured formation enthalpies by 0.07 eV per atom and volumes by 1% on average. Its competing phases and elements may have used any of our builds. Put on one zero, their energies agreed within 0.13 meV per atom in nine of ten, but about one magnetic run in fifty ended in another state."}, "notes": ["The values with spin–orbit coupling rest on a further run, with no atom moved and the spins started along c. All the others leave it out.", "The hull is built from a list of measured and predicted phases of these elements, in the same method. Most of those were relaxed by a learned potential and then loosely by DFT, which in a few left the potential's cell as it was.", "In our tests the cohesive energies of 22 transition metals missed by 0.4 eV per atom on average, and a compound carries its elements' errors in proportion.", "A label such as Ag1 counts that element's sites, in the structure's order.", "The formation energy is relative to fcc Ag, hcp Os, Cl₂ molecules and F₂ molecules.", "Our list of phases has no other structure of this formula, so none was compared.", "Its gap is called direct or indirect in the zone of the magnetic cell, which is twice as large as the crystal's primitive cell and folds its bands.", "With spin–orbit coupling a gap in r²SCAN is usually too narrow, so it needn't be nearer the real one than the gap without.", "The magnetic orders were compared without spin–orbit coupling, which is strong on Os, and can change which is lowest.", "r²SCAN can choose the wrong magnetic order, or give one to a crystal that really has none."], "caution": "Some of these results are doubtful; see the notes after them.", "structure": {"cell": {"a": 13.401, "b": 6.974, "c": 4.568, "beta": 92.09}, "sites": [["Ag", "2a", 0, 0, 0], ["Ag", "4f", 0.25, 0.25, 0.5], ["Os", "2d", 0, 0.5, 0.5], ["Cl", "4i", 0.1817, 0, 0.1661], ["F", "4i", 0.3865, 0, 0.7342], ["F", "8j", 0.063, 0.3045, 0.7277]], "relaxed_in": "r²SCAN", "before_relaxation": {"source": "a calculated one from the Alexandria database", "space_group": "C2/m", "cell": {"a": 13.731, "b": 7.174, "c": 4.864, "beta": 96.59}, "sites": [["Ag", "2a", 0, 0, 0], ["Ag", "4f", 0.25, 0.25, 0.5], ["Os", "2d", 0, 0.5, 0.5], ["Cl", "4i", 0.1776, 0, 0.1931], ["F", "4i", 0.3912, 0, 0.7156], ["F", "8j", 0.0656, 0.3074, 0.7251]]}}, "values": {"formation_energy_eV_per_atom": -1.448, "energy_above_hull_meV_per_atom": 4, "cohesive_energy_eV_per_atom": 3.5, "band_gap_eV": 1.1, "gap_is_direct": false, "least_direct_gap_eV": 1.13, "density_g_per_cm3": 5.44, "volume_Å3_per_atom": 17.78, "magnetic_order": "antiferromagnetic", "kind_of_order_is_decided_in_this_method": true, "net_moment_μB_per_formula_unit": 0.0, "formation_energy_with_spin_orbit_eV_per_atom": -1.447, "band_gap_with_spin_orbit_eV": 0.84, "dimensions_of_bonding": 3, "is_polar": false, "nearest_neighbours_Å": {"Os–F": 1.89, "Ag–Cl": 2.47}, "neighbours": {"Ag1": "2 Cl at 2.52 Å and 4 F at 2.62 Å", "Ag2": "2 Cl at 2.47 Å (180° apart) and 4 F (2 at 2.72 and 2 at 2.77 Å)", "Os": "6 F at 1.89 Å [OsF₆ octahedron]", "Cl": "3 Ag (2 at 2.47 and 1 at 2.52 Å)", "F1": "1 Os at 1.89 Å and 2 Ag at 2.72 Å", "F2": "1 Os at 1.89 Å and 2 Ag at 2.62 and 2.77 Å"}, "shortest_distances_of_other_pairs_Å": {"Ag–Ag": 3.49, "Ag–Os": 3.78}, "lowest_mixture_of_other_formulas": [{"formula": "AgOsF6", "space_group": "P-1", "share_of_atoms": 0.667, "formation_energy_eV_per_atom": -1.857, "structure_is_by_analogy": true}, {"formula": "AgCl", "space_group": "Fm-3m", "share_of_atoms": 0.333, "formation_energy_eV_per_atom": -0.642, "structure_is_from": "the Materials Project"}], "energy_above_that_mixture_meV_per_atom": 4}, "notes_on_the_results": {"notes": ["DFT reaches this structure both by itself and after a learned potential has taken the relaxation's first steps. No distortion of lower symmetry was looked for, except any that an order of spins or orbitals brings, so the crystal may be unstable against one.", "Through its 2 Cl and 4 F, Ag1 shares corners with 8 Ag (Ag–Cl/F–Ag 112 to 121°) and 4 Os. Through its 2 Cl and 4 F, Ag2 shares edges with 2 Ag and 2 Os, and corners with 4 Ag (Ag–Cl/F–Ag 112 to 121°). Through its 6 F, Os shares edges with 4 Ag, and corners with 4 Ag.", "Without a U, the gap in r²SCAN of a compound with moments on an open d shell can be several times too narrow."]}, "run_times": {"relaxation_and_ground_state": ["The learned potential PET-MAD, first guess at the structure, which DFT may not use (12 atoms): 17 s on 4 vCPUs (AMD EPYC).", "r²SCAN single point, 5 runs (12 atoms): from 15 s (120 k-points, light settings) to 19 s (98 k-points, spin-polarised, light settings) on 4 vCPUs (Intel Xeon), summing to 86 s.", "r²SCAN single point, 16 runs (spin-polarised): from 7 s (24 atoms, 60 k-points, light settings) to 38 s (24 atoms, 90 k-points, light settings) on 16 vCPUs, summing to 3.9 min.", "r²SCAN relaxation, 7 runs (spin-polarised): from 7 s (12 atoms, 192 k-points, 2 steps) to 33 s (24 atoms, 3×3×3 k-mesh, 9 steps) on 16 vCPUs, summing to 2.2 min.", "r²SCAN single point with band energies, 4 runs (24 atoms, spin-polarised): from 15 s (16 k-points, bands at 11 k-points) to 65 s (96 k-points, bands at 57 k-points) on 16 vCPUs, summing to 2.5 min.", "r²SCAN+SOC single point with band energies, 2 runs (24 atoms, 16 k-points): 18 s (bands at 11 k-points) and 63 s (with a search for the band edges over many further k-points) on 16 vCPUs.", "Together these used 2.8 vCPU-hours."]}}